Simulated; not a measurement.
{"formula": "NaBaB9O15", "space_group": "R3c", "property": "effective masses", "method": {"name": "r²SCAN without spin–orbit coupling or phonons, as the bare bands' conductivity masses, averaged over each edge's carriers at 300 K", "program": "The DFT code and BoltzTraP2 26.3.1", "known_error": "We have no test on bands as narrow as its holes', whose masses depend strongly on the functional, and whose real carriers often hop as small polarons, while in our tests the electrons' masses of 12 semiconductors were 8% off HSE06's."}, "notes": ["A carrier's mass is the harmonic mean over directions.", "The distance to the next band is the least at one k-point, among the states within 0.1 eV of the edge.", "The remaining notes are on the crystal's structure and ground state.", "The gap in r²SCAN is typically 20 to 30% too narrow, by our tests."], "structure": {"cell": {"a": 11.117, "c": 17.438}, "sites": [["Na", "6a", 0, 0, -0.0001], ["Ba", "6a", 0, 0, 0.2202], ["B", "18b", 0.0557, 0.453, 0.0477], ["B", "18b", 0.1074, 0.3368, 0.7739], ["B", "18b", 0.1211, 0.3865, 0.1653], ["O", "18b", 0.0107, 0.256, 0.1598], ["O", "18b", 0.0837, 0.4078, 0.389], ["O", "18b", 0.0961, 0.5373, 0.9856], ["O", "18b", 0.1515, 0.4817, 0.1061], ["O", "18b", 0.2083, 0.434, 0.2265]], "relaxed_in": "r²SCAN", "starting_structure": "a calculated one from the Materials Project"}, "values": {"electron_mass_mₑ": 0.64, "electron_masses_by_direction_mₑ": {"in the ab plane": 0.65, "along c": 0.63}, "electron_density_of_states_mass_mₑ": 0.64, "effective_density_of_conduction_states_at_300_K_per_cm3": 1.3e+19, "conduction_bottom_at": "Γ", "distance_to_the_next_conduction_band_eV": 1.08, "hole_mass_mₑ": 23, "hole_masses_by_direction_mₑ": {"in the ab plane": 29, "along c": 16}, "hole_density_of_states_mass_mₑ": 23, "effective_density_of_valence_states_at_300_K_per_cm3": 2.8e+21, "valence_top_at": "Γ", "distance_to_the_next_valence_band_eV": 0.0}, "ground_state": {"method": "r²SCAN", "program": "dft", "energy_above_hull_meV_per_atom": 0, "magnetic_order": "none"}, "notes_on_the_results": {"notes": ["Two bands meet at the valence top, to within 5 meV."]}, "run_times": {"this_property": ["r²SCAN single point with band energies, 6 runs (52 atoms, 3×3×3 k-mesh): from 11 s (bands at 1 k-point) to 2.8 min (bands at 320 k-points) on 16 vCPUs (AMD EPYC), summing to 8.2 min.", "BoltzTraP2, band interpolation and Boltzmann transport (52 atoms, 12 bands, 151 irreducible k-points): 4 s on 4 vCPUs (AMD EPYC).", "Together these used 2.2 vCPU-hours."]}}